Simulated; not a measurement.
{"formula": "Pb5ZrTi4O15", "space_group": "Cmm2", "property": "spin–orbit splittings at the band edges", "method": {"name": "r²SCAN with spin–orbit coupling", "program": "dft", "known_error": "In our tests on 11 semiconductors with no atom heavier than tellurium, r²SCAN's split-off energies were typically 5% under the measured ones (in Carrier and Wei, arXiv:cond-mat/0403409), while its gaps are usually too narrow, and its spin splittings have had only one test against measurement (Sakano et al., arXiv:1205.3005)."}, "notes": ["The bands, and so the gap, were made self-consistent with spin–orbit coupling, with no atom moved.", "Coordinates of k are in the reciprocal axes of the conventional cell.", "The remaining notes are on the crystal's structure and ground state.", "The gap in r²SCAN is typically 20 to 30% too narrow, by our tests."], "structure": {"cell": {"a": 5.526, "b": 27.645, "c": 4.381}, "sites": [["Pb", "2a", 0, 0, 0], ["Pb", "4e", 0, 0.2004, -0.0056], ["Pb", "4e", 0, 0.3974, 0.9962], ["Zr", "2b", 0, 0.5, 0.4433], ["Ti", "4e", 0, 0.1025, 0.4478], ["Ti", "4e", 0, 0.2991, 0.4461], ["O", "2b", 0, 0.5, 0.8924], ["O", "4c", 0.25, 0.25, 0.3507], ["O", "4e", 0, 0.103, 0.8459], ["O", "4e", 0, 0.2997, 0.8443], ["O", "8f", 0.2403, 0.0529, 0.3517], ["O", "8f", 0.2484, 0.3485, 0.3477]], "relaxed_in": "r²SCAN", "starting_structure": "a calculated one from the Materials Project"}, "values": {"r²SCAN_gap_without_the_coupling_eV": 2.3, "r²SCAN_gap_with_the_coupling_eV": 2.27, "valence_top_at": "near k = (0.49, 0.45, 0)", "conduction_bottom_at": "zone-boundary point k = (0, 0, 0.5)", "valence_spin_splitting_meV": 13, "valence_spin_splitting_coefficient_α_eV_Å": 0.4, "conduction_spin_splitting_meV": 0, "conduction_spin_splitting_coefficient_α_eV_Å": 0.06}, "ground_state": {"method": "r²SCAN", "program": "dft", "energy_above_hull_meV_per_atom": 10, "magnetic_order": "none"}, "notes_on_the_results": {"notes": ["Without the coupling, neither edge is a threefold level that lies clear of the other bands, so no split-off energy is given.", "Spins at the valence edge: the band's two branches lie 13 meV apart. The edge lies 0.017 Å⁻¹ from the zone-boundary point k = (0.5, 0.5, 0), where time reversal makes them meet, and 3.4 meV higher than the band there. Near that point they part by 2αk, with a linear coefficient α of 0.40 eV Å roughly along [3 1 0], 0.21 roughly along [3 −1 0], and next to nothing at right angles to both. The spins circle round the point at right angles to k, in Rashba's pattern. Their component along any one axis makes up at most 78% of their squared length, with each direction of k weighted by its splitting squared. By the same measure, Rashba's pattern makes up 91%. The points that are equivalent to it, or nearly, have other axes, and over them all the share is 51%.", "Spins at the conduction edge: the band's two branches lie within 1 meV of each other. Near the zone-boundary point k = (0, 0, 0.5) they part by 2αk, with a linear coefficient α of 0.06 eV Å across [0 0 1] and next to nothing along it. The spins circle round the point at right angles to k, in Rashba's pattern. Their component along any one axis makes up at most 80% of their squared length, with each direction of k weighted by its splitting squared. By the same measure, Rashba's pattern makes up 90%."]}, "run_times": {"this_property": ["r²SCAN+SOC single point with band energies (25 atoms, 30 k-points, with a search for the band edges over many further k-points): 97 s on 16 vCPUs (AMD EPYC)."]}}